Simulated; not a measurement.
{"formula": "AlN", "space_group": "P6_3mc", "property": "point defect", "of": {"defect": "interstitial Ni"}, "method": {"name": "DD-RSH-CAM supercell at one k-point, with the atoms relaxed from where r²SCAN left them after a search in PBEsol, and corrected for its size, with r²SCAN's changes of energy in a larger supercell of 156 atoms", "program": "VASP 6.6.1, with our DFT code for the band gap and the permittivities, and pydefect 0.10.1 for the correction", "known_error": "Only four levels of V to Ni in semiconductors were checked, which were 0.5 eV from measured ones on average and up to 1.2; those tests had no larger supercell and no relaxation in the hybrid. This method failed a later check on impurities of many sorts, though it would have passed without the cases in Ge. It missed 6 of 24 measured levels, and we allowed at most a fifth. With each missed one put at a band edge, it was off by 19% of the gap on average, and a guess of mid-gap by 28%. That leaves out 82 more, which it hadn't settled or hadn't been run for. Of the 17 in hosts other than Ge it missed 3, and was off by 14%, against that guess's 25%."}, "notes": ["Charges from +4 to −2 were calculated, in a supercell of 64 atoms whose images lie 9.6 Å apart. There, at one mean-value k-point, away from Γ, VASP relaxed 29 defect structures with PBEsol, and then, with r²SCAN, the best at each charge that the defect held. A relaxation stops, often at its first step in the second functional, once it is predicted to gain under 4 meV more in the first or 8 meV in the second, and that gain is counted. One that runs out of steps may have up to 50 meV left. The size correction (after Kumagai and Oba) uses a static permittivity of 7.7 to 9.1 by axis.", "Where Ni has a partly filled d or f shell, its levels are less sure, since its starting structures and spins come from semilocal functionals, and a hybrid too can misplace such a shell.", "Only its likeliest places were calculated, so a lower one may have been missed. Only the nearest neighbours are listed, so longer bonds may be left out.", "The remaining notes are on the crystal's structure and ground state.", "The gap in r²SCAN is typically 20 to 30% too narrow, by our tests."], "caution": "Some of these results are doubtful; see the notes after them.", "values": {"host_band_gap_eV": 6.47, "stable_charges": [2, 1, 0, -1], "transition_levels": [{"charges": "+2/+1", "above_valence_band_eV": 3.31, "below_conduction_band_eV": 3.16}, {"charges": "+1/0", "above_valence_band_eV": 5.02, "below_conduction_band_eV": 1.45}, {"charges": "0/-1", "above_valence_band_eV": 6.44, "below_conduction_band_eV": 0.03}], "capture_of_a_carrier": {"charge_before": 1, "captures": "hole", "zero_phonon_line_eV": 3.31, "relaxation_energy_eV": 1.09, "mean_phonon_energy_meV": 79, "huang_rhys_factor": 13.7, "classical_barrier_to_nonradiative_capture_eV": 1.14, "emission_peak_if_radiative_eV": 2.23, "emission_width_at_300_K_eV": 0.72}}, "structure": {"cell": {"a": 3.107, "c": 4.979}, "sites": [["Al", "2b", "1/3", "2/3", 0], ["N", "2b", "1/3", "2/3", 0.3816]], "relaxed_in": "r²SCAN", "starting_structure": "a measured one from the Crystallography Open Database"}, "ground_state": {"method": "r²SCAN", "program": "our DFT code", "energy_above_hull_meV_per_atom": 0, "magnetic_order": "none"}, "notes_on_the_results": {"notes": ["VASP then relaxed the perfect cell and seven of the defect's structures in DD-RSH-CAM, on the same lattice. The perfect cell's atoms hardly moved. The valence-band top is the perfect cell's highest level, moved by r²SCAN's step from its k-point to the true top, and the gap of 6.5 eV is DD-RSH-CAM's by our DFT code. DD-RSH-CAM's share of exact exchange falls from 100% at short range to 24% at long range, which is the inverse of the crystal's electronic permittivity, and is half way between at 0.3 Å.", "With r²SCAN, VASP also relaxed the states that are stable or nearly so in a larger supercell, of 156 atoms whose images lie 12.3 Å apart, and corrected them likewise. That changed their energies by −0.09 eV at +2, −0.06 eV at +1, −0.03 eV at 0 and −0.07 eV at −1. DD-RSH-CAM wasn't run in that cell, and its energies at those charges are given the same changes.", "As the Fermi level rises through the gap, the defect's charge goes from +2 to +1, then 0, then −1. (+2/+1) lies 3.31 eV above the valence-band top and 3.16 eV below the conduction-band bottom. (+1/0) lies 5.02 eV above the valence-band top and 1.45 eV below the conduction-band bottom. (0/−1) lies 6.44 eV above the valence-band top and 0.03 eV below the conduction-band bottom.", "Counting from the valence-band top, the study from r²SCAN's energies, in HSE06's gap of 5.6 eV, has (+2/+1) at 2.05 eV; (+1/0) at 2.72 eV; (0/−1) at 5.58 eV. That puts (+2/+1) 3.55 eV, (+1/0) 2.88 eV and (0/−1) 0.02 eV below HSE06's conduction-band bottom.", "At a charge of +2, with two unpaired electrons and 86% of the atoms' spin on one Ni, it has 6 N at 2.05 to 2.22 Å and 3 Al at 2.23 Å. At a charge of +1, with one unpaired electron and 91% of the atoms' spin on one Ni, it has 5 N at 2.03 to 2.38 Å and 6 Al at 2.23 to 2.45 Å. At a charge of 0, it has 3 N at 1.95 Å and 3 Al at 2.16 Å. At a charge of −1, with one unpaired electron and 32% of the atoms' spin on one Ni, it has 3 N at 1.96 Å and 6 Al at 2.15 to 2.31 Å.", "The defect's own relaxation in DD-RSH-CAM gained 0.10 eV at +4, 0.05 eV at +3, 0.03 eV at +2, 0.15 eV at +1, 0.02 eV at 0, 0.01 eV at −1 and 0.01 eV at −2.", "At a charge of +1 the defect can capture a hole from the valence-band top, which frees 3.31 eV. The atoms then move, by 2.1 amu^½ Å in mass-weighted distance, and give 1.09 eV to phonons, so the emission peaks at 2.23 eV. Of that relaxation, 0.28 eV is the correction for the cell's size, mostly for the ions' polarisation beyond it. The motion and its forces are only those within the cell. By the forces that set off that motion, the phonons' mean energy is 79 meV, and so the Huang–Rhys factor is 14. That makes the band 0.69 eV wide at half its height in the cold, and 0.72 eV at 300 K. The two states' parabolas cross 1.1 eV up, which is the classical barrier to capture without light. Any error in DD-RSH-CAM's gap passes into these energies. Stiff modes rule the phonons' mean energy, so the Huang–Rhys factor is a lower bound. This isn't the light of a transition within Ni's own d or f shells, which wasn't calculated. This hybrid's light wasn't checked against measurement.", "The level (0/−1) lies so near the conduction-band bottom that the charge −1 may not be stable.", "The functionals r²SCAN, HSE06 and DD-RSH-CAM agree that this defect can turn positive (a donor level), but not on whether it can also turn negative (an acceptor level): in r²SCAN and DD-RSH-CAM it is stable at a charge of +2, +1, 0 and −1; in HSE06 at +2, +1 and 0. A level counts here however deep it is, and needn't dope the crystal. Of the levels that can be compared, (+1/0) differs most: r²SCAN, HSE06 and DD-RSH-CAM put it 49%, 54% and 78% of the way up their gaps, and differ by 29% of the gap. These results aren't independent: each hybrid starts from r²SCAN's structures and spins and tries no other charge, and r²SCAN takes HSE06's band edges.", "Across a series of dopants between the atoms in this crystal, r²SCAN, HSE06 and DD-RSH-CAM mostly agree on the trend of the levels that all three give as values. Among 12 dopants, 110 pairs of those levels have the same charges and lie at least 5% of the gap apart in some functional, and all three put 99 of these pairs in the same order. That leaves out any level that one of them doesn't settle, on which they may agree less. On whether a dopant can turn positive, negative, both or neither anywhere in the gap, they agree for 7 of the 10 whose stable charges all three give.", "The remaining notes are on the crystal's structure and ground state.", "Only estimates put some other structures of this formula higher, so one may still be lower. They rest partly on a stored DFT result in our DFT code's r²SCAN, and partly on structures that a learned potential relaxed, and DFT didn't."]}, "run_times": {"this_property": ["Our DFT code, r²SCAN DFPT permittivity and Born charges with their ground state (4 atoms, 320 k-points, further k-points of its own for the field's response): 12 s on 4 vCPUs (Intel Xeon).", "Our DFT code, RPA@r²SCAN dielectric matrix at one q-point with its ground state (4 atoms, 18 k-points, 374 empty bands, 150 eV screening cutoff): 3 s on 4 vCPUs (AMD EPYC).", "Our DFT code, DD-RSH-CAM single point (4 atoms, 144 k-points): 3 s on 16 vCPUs (AMD EPYC).", "Our DFT code, r²SCAN single point (4 atoms, 320 k-points): 4 s on 4 vCPUs (AMD EPYC).", "Our DFT code, HSE06 single point (4 atoms, 144 k-points): 3 s on 16 vCPUs (AMD EPYC).", "Our DFT code, r²SCAN single point with band energies (4 atoms, 600 k-points, bands at 4 k-points): 4 s on 4 vCPUs (AMD EPYC).", "Our DFT code, r²SCAN DFPT Γ-point phonons, permittivity and Born charges with their ground state (4 atoms, 320 k-points, further k-points of its own for the field's response): 8 s on 4 vCPUs (Intel Xeon).", "pydefect, finite-size charge corrections, 44 runs: 2 to 3 s each on 4 vCPUs (AMD EPYC), summing to 1.8 min.", "Its runs, timed or not, include those on the perfect crystal, and the semilocal search for the defect's structures."]}}